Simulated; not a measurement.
{"formula": "KNiRhF6", "space_group": "Imma", "property": "effective masses", "method": {"name": "r²SCAN+U without spin–orbit coupling or phonons, as the bare bands' conductivity masses, averaged over each edge's carriers at 300 K", "program": "The DFT code and BoltzTraP2 26.3.1"}, "notes": ["A carrier's mass is the harmonic mean over directions.", "The distance to the next band is the least at one k-point, among the states within 0.1 eV of the edge.", "The moments are held in their order, which a real crystal may have lost at 300 K. Another order, even of nearly the same energy, can halve or double a heavy mass.", "Values are capped at 50 mₑ. A heavier mass is only rough, and the interpolation's noise can make it far too light.", "These masses can depend strongly on the U, and with the same U two codes differed by a quarter in one of our tests. Real carriers in such a crystal may hop as small polarons, which are left out.", "The remaining notes are on the crystal's structure and ground state.", "In our tests on five chlorides and bromides, the gap in r²SCAN with a U was up to 1.5 eV too narrow. We have tested no fluoride, whose gap may be several eV too narrow.", "r²SCAN+U can choose the wrong magnetic order, or give one to a crystal that really has none."], "caution": "Some of these results are doubtful; see the notes after them.", "structure": {"cell": {"a": 7.209, "b": 7.201, "c": 10.357}, "sites": [["K", "4e", 0, 0.25, 0.5845], ["Ni", "4c", 0.25, 0.25, 0.25], ["Rh", "4a", 0, 0, 0], ["F", "4e", 0, 0.25, 0.3214], ["F", "4e", 0, 0.25, 0.9197], ["F", "16j", 0.2064, 0.0469, 0.1209]], "relaxed_in": "r²SCAN+U (U = 2.4 eV on Ni)", "starting_structure": "a calculated one from the Alexandria database"}, "values": {"electron_mass_mₑ": 3.4, "electron_masses_by_direction_mₑ": {"along b": 1.2, "along a": "over 50", "along c": "over 50"}, "electron_density_of_states_mass_mₑ": 8.4, "effective_density_of_conduction_states_at_300_K_per_cm3": 6.1e+20, "conduction_bottom_at": "Γ", "distance_to_the_next_conduction_band_of_its_spin_eV": 0.69, "hole_mass_mₑ": 6.2, "hole_masses_by_direction_mₑ": {"along b": 2.2, "along a": "over 50", "along c": "over 50"}, "hole_density_of_states_mass_mₑ": 10, "effective_density_of_valence_states_at_300_K_per_cm3": 8.5e+20, "valence_top_at": "Γ", "distance_to_the_next_valence_band_of_its_spin_eV": 0.05}, "ground_state": {"method": "r²SCAN+U", "program": "dft", "energy_above_hull_meV_per_atom": 16, "magnetic_order": "antiferromagnetic"}, "notes_on_the_results": {"notes": ["Electrons, whose edge lies at Γ: 1.17 mₑ along b, 54 along a and 120 along c, with a harmonic mean of 3.40. Their density-of-states mass, with all bands and valleys, is 8.41 mₑ. At the edge's own wavevector, the next band of its spin lies 0.79 eV higher. Among the states within 0.1 eV of the edge, that vertical distance falls to about 0.69 eV.", "Holes, whose edge lies at Γ: 2.19 mₑ along b, 50 along a and 130 along c, with a harmonic mean of 6.19. Their density-of-states mass, with all bands and valleys, is 10.5 mₑ. At the edge's own wavevector, the next band of its spin lies 0.11 eV lower. Among the states within 0.1 eV of the edge, that vertical distance falls to about 0.05 eV.", "The gap of these bands, 1.90 eV, is well under HSE06's, 3.67, but HSE06 can overstate the gaps of such compounds, so either may be the nearer."], "on_the_method": {"known_error": "We have no test on magnets or on bands as narrow as its electrons' and holes', whose masses depend strongly on the functional and the U, and whose real carriers often hop as small polarons."}}, "run_times": {"this_property": ["r²SCAN+U single point with band energies, 5 runs (18 atoms, 5×5×5 k-mesh, spin-polarised): from 42 s (bands at 58 k-points) to 2.4 min (bands at 320 k-points) on 16 vCPUs (Intel Xeon), summing to 6.5 min.", "BoltzTraP2, band interpolation and Boltzmann transport (18 atoms, 14 bands, 568 irreducible k-points): 9 s on 4 vCPUs (Intel Xeon).", "Together these used 1.7 vCPU-hours."]}}